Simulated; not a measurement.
{"formula": "Rh2In2Sn", "space_group": "P-3m1", "property": "band gap", "method": {"name": "HSE06, without phonons or spin–orbit coupling", "program": "dft", "known_error": "In our tests HSE06 closed several narrow gaps, of up to 0.3 eV, and an optical one of 0.75 eV. A zero can also be false where the real crystal has a lower symmetry."}, "structure": {"cell": {"a": 4.455, "c": 5.564}, "sites": [["Rh", "2d", "1/3", "2/3", 0.1441], ["In", "2d", "1/3", "2/3", 0.6396], ["Sn", "1a", 0, 0, 0]], "relaxed_in": "r²SCAN", "starting_structure": "a calculated one from the Alexandria database"}, "values": {"band_gap_eV": 0.0, "band_gap_with_spin_orbit_eV": null}, "ground_state": {"method": "r²SCAN", "program": "dft", "energy_above_hull_meV_per_atom": 10, "band_gap_eV": 0.0, "band_gap_with_spin_orbit_eV": 0.0, "magnetic_order": "none"}, "notes_on_the_results": {"notes": ["HSE06 with spin–orbit coupling wasn't run, since so plain a metal would have no gap with it either."]}, "run_times": {"this_property": ["HSE06 single point with band energies (5 atoms, 144 k-points, bands at 2 k-points): 18 s on 16 vCPUs (Intel Xeon)."]}}